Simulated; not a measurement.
{"formula": "CuSbOSe", "space_group": "Pmc2_1", "property": "band gap", "method": {"name": "HSE06, without phonons or spin–orbit coupling, but for the values that name the coupling", "program": "dft", "known_error": "In our tests on 80 compounds of Cu or Ag, HSE06 missed the measured gap by 0.35 eV on average, and was usually too narrow."}, "notes": ["The change that spin–orbit coupling makes to the gap is from HSE06 made self-consistent with it.", "Coordinates of k are in the reciprocal axes of the conventional cell."], "values": {"band_gap_eV": 1.27, "gap_type": "direct", "valence_top_at": "zone-boundary point k = (0.5, 0.5, 0)", "conduction_bottom_at": "zone-boundary point k = (0.5, 0.5, 0)", "least_direct_gap_eV": 1.27, "band_gap_with_spin_orbit_eV": 1.24, "least_direct_gap_with_spin_orbit_eV": 1.24}, "structure": {"cell": {"a": 10.678, "b": 9.776, "c": 5.69}, "sites": [["Cu", "4c", 0.1265, 0.0341, 0], ["Cu", "4c", 0.3277, 0.0353, 0.3132], ["Sb", "2a", 0, 0.3343, 0.6954], ["Sb", "2b", 0.5, 0.3223, 0.5722], ["Sb", "4c", 0.254, 0.4012, 0.1265], ["O", "4c", 0.1428, 0.4725, 0.8238], ["O", "4c", 0.3655, 0.4572, 0.4497], ["Se", "2a", 0, 0.2213, 0.1126], ["Se", "2b", 0.5, 0.1701, 0.1922], ["Se", "4c", 0.2327, 0.1614, 0.6435]], "relaxed_in": "r²SCAN", "starting_structure": "a calculated one from the Open Quantum Materials Database"}, "ground_state": {"method": "r²SCAN", "program": "dft", "energy_above_hull_meV_per_atom": 56, "band_gap_eV": 0.68, "band_gap_with_spin_orbit_eV": 0.66, "magnetic_order": "none"}, "run_times": {"this_property": ["HSE06 single point with band energies, 2 runs (32 atoms): 31 s (12 k-points, bands at 1 k-point) and 1.8 min (45 k-points, bands at 8 k-points) on 32 vCPUs (AMD EPYC).", "HSE06+SOC single point with band energies (32 atoms, 12 k-points, bands at 1 k-point): 3.7 min on 32 vCPUs (AMD EPYC).", "Together these used 3.2 vCPU-hours."]}}